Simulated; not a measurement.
{"material": "amorphous Hf₄₀Ti₃₈Al₂₂ oxide", "family": "amorphous high-κ oxides", "design": {"base": "Hf", "second": "Al", "second_percent": 22, "third": "Ti", "third_percent": 38, "fourth": null, "fourth_percent": 0, "nitrogen": 0}, "nominal_atomic_percent": {"Al": 7.61, "Hf": 13.84, "O": 65.4, "Ti": 13.15}, "method": "One cell of this glass, which learned potentials quenched from the melt and DFT then relaxed. One cell's values scatter about the glass's. Springs kept the hot anions from pairing. So fast a quench leaves more disorder than a real glass has, and the composition may really crystallise or unmix. VASP then calculated the cells in r²SCAN+rVV10 at one k-point, without spin. A cell counts as relaxed if no force is over 0.15 eV/Å. A learned potential proposes how the ions follow a strain or a field, and directions in which it slides are pinned. That can leave one cell's modulus a fifth too high. The moduli are Voigt's averages, an upper bound. Neighbours are counted within 1.32 times the cation's usual distance to its three nearest anions, and their means are over the cations. The mean bond length averages each kind of bond's median. The formation energy is from the elements' crystals and molecules, whose runs had their own cutoff and k-meshes, with no correction. The electrons' responses are plain r²SCAN's. The spectrum is of independent electrons on a finer mesh, with the empty bands raised by HSE06's shift. Tauc's line is fitted where α is 30,000 to 200,000 per cm, and no gap is given where it ends well below the cells' lowest transitions. The index is at 633 nm, from ε∞ in a finite field, with that spectrum's dispersion.", "check_against_measurements": {"summary": "Against measurements on dense films and bulk glasses of oxides and oxynitrides, this method's mean error, and its root-mean-square error in a change, were: density 1% low and 5% (45 cases); Young's modulus 18% low and 21% (29 cases); index 1% high and 3% (34 cases); dielectric constant κ 3% low and 37% (76 cases); Tauc gap 13% low and 23% (31 cases, and 1 with no value). Over amorphous materials of all sorts, they were 1% high and 2% for 50 bond lengths, and 1% high and 13% for 53 coordination numbers. No formation energy or thermal conductivity was compared.", "properties": {"density": {"bar": "met", "least_change_taken_as_resolved": "12%"}, "Young's modulus": {"bar": "missed, with an error in a change of 21% (23% among films), against a bar of 11% and 64% for predicting no change", "least_change_taken_as_resolved": "26%"}, "refractive index": {"bar": "missed, with an error in a change of 4.1% among films, against a bar of 3.5% and 19% for predicting no change", "least_change_taken_as_resolved": "7%"}, "dielectric constant κ": {"bar": "missed, with an error in a change of 37% (45% among films), against a bar of 15% and 90% for predicting no change", "least_change_taken_as_resolved": "57%"}, "Tauc gap": {"bar": "missed, with an error in a change of 23%, against a bar of 9% and 39% for predicting no change", "least_change_taken_as_resolved": "26%"}, "mean bond length": {"bar": "missed, with an error in a change of 2.7% among films, against a bar of 2% and 22% for predicting no change", "least_change_taken_as_resolved": "4%"}, "mean coordination number": {"bar": "missed, with an error in a change of 13% (15% among films), against a bar of 10% and 69% for predicting no change", "least_change_taken_as_resolved": "17%"}}}, "atoms_in_the_cell": {"Al": 8, "Hf": 14, "O": 66, "Ti": 13}, "density_g_per_cm3": 6.165, "youngs_modulus_gpa": 123.028, "mean_coordination": 5.686, "mean_bond_length_angstrom": 1.992, "formation_energy_ev_per_atom": -3.45, "static_dielectric_constant": 17.169, "refractive_index": 2.101, "tauc_gap_ev": 4.296, "bulk_modulus_gpa": 121.085, "shear_modulus_gpa": 46.228, "electronic_dielectric_constant": 4.246, "hse06_gap_between_levels_at_gamma_ev": 4.104, "failures": [], "structure_from_the_learned_potential": {"cubic_cell_side_angstrom": 10.61, "positions_angstrom": {"Al": [[6.288, 2.246, 8.858], [2.151, 4.34, 3.896], [7.229, 4.998, 5.833], [7.386, 1.422, 3.539], [3.148, 6.902, 8.96], [0.203, 4.559, 1.437], [8.506, 9.507, 2.293], [1.329, 9.351, 7.869]], "Hf": [[3.267, 5.213, 0.955], [9.788, 5.237, 4.635], [6.34, 6.654, 3.268], [8.48, 2.024, 0.892], [0.26, 1.989, 3.777], [2.855, 1.454, 1.636], [0.573, 10.482, 0.407], [4.278, 5.299, 5.69], [4.962, 8.396, 6.563], [5.333, 3.532, 2.961], [5.916, 5.545, 8.724], [1.338, 7.54, 2.435], [9.309, 9.992, 5.627], [1.409, 7.458, 5.613]], "O": [[9.686, 6.729, 8.989], [8.832, 0.372, 7.571], [5.257, 8.434, 2.433], [8.083, 5.556, 7.452], [1.463, 2.453, 7.967], [7.374, 1.229, 9.889], [4.021, 6.679, 7.395], [1.934, 2.81, 2.948], [4.708, 0.081, 1.207], [6.306, 7.403, 7.898], [4.924, 5.514, 2.219], [8.017, 6.222, 4.706], [9.03, 1.681, 2.877], [8.384, 8.429, 6.521], [1.944, 1.47, 10.386], [0.141, 6.902, 3.996], [8.017, 8.927, 9.327], [0.402, 9.168, 6.381], [7.829, 7.875, 2.033], [10.072, 1.379, 9.991], [5.763, 10.112, 7.265], [6.904, 2.588, 1.991], [2.845, 4.455, 7.021], [4.551, 2.029, 8.919], [5.795, 4.677, 6.905], [2.56, 6.011, 4.794], [10.126, 4.075, 3.005], [4.068, 8.248, 9.752], [9.509, 3.689, 0.254], [1.645, 7.644, 8.212], [5.697, 1.777, 4.053], [6.617, 2.046, 7.11], [5.063, 9.796, 4.87], [3.801, 1.137, 6.227], [1.715, 5.383, 2.404], [1.457, 0.695, 4.86], [1.902, 6.375, 10.234], [8.426, 3.712, 5.456], [3.982, 3.221, 1.447], [9.447, 9.527, 3.749], [4.221, 5.521, 9.782], [3.486, 0.374, 3.282], [7.589, 0.692, 5.221], [7.081, 10.48, 2.702], [6.9, 3.845, 9.32], [0.259, 5.833, 6.336], [9.053, 10.455, 0.874], [10.172, 6.168, 1.016], [1.509, 3.893, 0.396], [0.861, 3.726, 5.109], [3.146, 7.306, 1.567], [6.061, 4.793, 4.414], [9.016, 3.066, 8.009], [2.421, 9.802, 0.936], [0.816, 0.852, 2.126], [0.268, 8.469, 0.974], [2.547, 10.477, 8.316], [7.504, 6.145, 9.967], [9.892, 1.458, 5.555], [7.526, 5.365, 2.093], [3.781, 3.836, 4.349], [2.979, 8.831, 6.246], [0.25, 4.475, 8.707], [1.973, 8.696, 3.938], [5.306, 7.07, 5.058], [0.121, 9.429, 9.222]], "Ti": [[3.142, 1.476, 7.96], [2.836, 10.294, 4.859], [5.261, 10.182, 2.925], [8.134, 7.587, 8.04], [8.895, 4.654, 8.89], [5.681, 0.742, 5.992], [0.693, 2.816, 9.698], [8.473, 2.125, 6.538], [8.318, 6.425, 0.987], [0.435, 7.437, 9.878], [8.69, 10.559, 9.284], [1.152, 4.179, 7.003], [3.96, 8.867, 0.791]]}}, "structure_relaxed_by_dft": {"cubic_cell_side_angstrom": 10.577, "positions_angstrom": {"Al": [[6.227, 2.368, 8.858], [2.115, 4.378, 3.862], [7.201, 5.003, 5.781], [7.329, 1.433, 3.578], [3.15, 6.787, 8.895], [0.242, 4.491, 1.386], [8.438, 9.466, 2.384], [1.644, 9.2, 7.834]], "Hf": [[3.28, 5.152, 0.926], [9.745, 5.278, 4.559], [6.317, 6.632, 3.23], [8.452, 1.934, 0.965], [0.23, 2.018, 3.779], [2.751, 1.485, 1.642], [0.464, 10.282, 0.485], [4.268, 5.275, 5.647], [4.982, 8.39, 6.53], [5.298, 3.507, 2.948], [5.914, 5.618, 8.631], [1.463, 7.652, 2.457], [9.406, 10.03, 5.653], [1.368, 7.401, 5.674]], "O": [[9.704, 6.711, 8.733], [8.77, 0.414, 7.525], [5.202, 8.42, 2.416], [8.026, 5.588, 7.382], [1.414, 2.414, 7.952], [7.235, 1.286, 9.892], [4.13, 6.617, 7.385], [1.87, 2.861, 2.907], [4.542, 0.043, 1.17], [6.333, 7.488, 7.873], [4.928, 5.46, 2.193], [7.966, 6.238, 4.646], [8.965, 1.689, 2.946], [8.358, 8.484, 6.426], [1.836, 1.295, 10.397], [0.17, 6.937, 3.959], [8.226, 8.902, 9.305], [0.457, 9.15, 6.469], [7.762, 7.862, 2.109], [9.98, 1.168, 9.869], [5.77, 10.104, 7.249], [6.862, 2.552, 2.009], [2.793, 4.45, 6.996], [4.495, 2.189, 8.904], [5.79, 4.654, 6.86], [2.55, 6.02, 4.773], [10.069, 4.107, 2.955], [3.921, 8.24, 9.678], [9.652, 3.408, 0.319], [1.699, 7.397, 7.988], [5.665, 1.806, 4.108], [6.581, 2.082, 7.127], [5.017, 9.785, 4.852], [3.802, 1.19, 6.194], [1.673, 5.409, 2.339], [1.406, 0.684, 4.844], [1.922, 6.322, 10.191], [8.399, 3.73, 5.412], [3.963, 3.165, 1.441], [9.468, 9.558, 3.769], [4.249, 5.504, 9.747], [3.454, 0.465, 3.302], [7.575, 0.712, 5.239], [7.006, 10.457, 2.743], [6.919, 3.937, 9.296], [0.189, 5.791, 6.296], [8.953, 10.401, 0.95], [10.039, 5.919, 0.621], [1.581, 3.798, 0.352], [0.842, 3.751, 5.068], [3.212, 7.199, 1.553], [6.043, 4.776, 4.38], [9.0, 3.124, 7.975], [2.242, 9.49, 1.259], [0.741, 0.87, 2.118], [0.063, 8.263, 1.063], [2.68, 10.499, 8.327], [7.514, 6.245, 9.872], [9.879, 1.523, 5.581], [7.524, 5.372, 1.996], [3.735, 3.836, 4.306], [2.985, 8.855, 6.372], [0.255, 4.457, 8.725], [2.063, 8.694, 4.044], [5.28, 7.058, 5.015], [0.56, 9.174, 9.305]], "Ti": [[3.145, 1.538, 7.91], [2.834, 10.304, 4.888], [5.178, 10.163, 2.905], [8.171, 7.635, 7.949], [8.885, 4.761, 8.832], [5.694, 0.785, 5.99], [0.656, 2.703, 9.698], [8.434, 2.185, 6.523], [8.301, 6.489, 0.938], [0.431, 7.299, 9.818], [8.513, 0.077, 9.223], [1.098, 4.144, 6.999], [3.89, 8.796, 0.787]]}}, "run_times": ["melt and quench on the learned potential PET-MAD-S 1.6 (with VASP's single points, to correct its pressure), 6 runs (96 to 104 atoms): 5,300 to 8,952 s each on 4 vCPUs (AMD EPYC).", "r²SCAN+rVV10 relaxation in VASP, 6 runs (96 to 104 atoms): 266 to 1,797 s each on 16 vCPUs (AMD EPYC, Intel Xeon).", "r²SCAN response to a field in VASP, 4 runs (101 to 104 atoms): 833 to 1,946 s each on 16 vCPUs (AMD EPYC, Intel Xeon).", "r²SCAN+rVV10 force constants in VASP, 4 runs (101 to 104 atoms): 355 to 1,675 s each on 16 vCPUs (AMD EPYC).", "r²SCAN+rVV10 elastic constants in VASP, 6 runs (96 to 104 atoms): 1,195 to 2,532 s each on 16 vCPUs (AMD EPYC).", "HSE06 levels in VASP, 4 runs (101 to 104 atoms): 175 to 386 s each on 16 vCPUs (AMD EPYC, Intel Xeon).", "r²SCAN optical spectrum in VASP, 4 runs (101 to 104 atoms): 768 to 999 s each on 16 vCPUs (AMD EPYC, Intel Xeon)."]}